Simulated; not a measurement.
{"formula": "MgIn4Bi3", "space_group": "P-1", "property": "electric field gradients and quadrupole couplings", "method": {"name": "r²SCAN+rVV10", "program": "dft", "known_error": "In our tests on 74 crystals, 83 quadrupole couplings of various elements lay typically 10% from the measured ones, and within 25% four times in five, though small ones can be far off."}, "notes": ["The gradients are for atoms at rest. Vzz is the tensor's principal value of largest size. A coupling is the size of eQVzz/h, for the isotope's tabulated quadrupole moment Q (Stone, IAEA, INDC(NDS)-0833, 2021, and for Bi arXiv:2503.19488). A site's number counts its element's sites in the structure's order. The gradients are calculated with harder PAW data than usual, which can change the gradients at elements other than Bi by about a tenth.", "Spin–orbit coupling is left out, which can move the gradients at and beside In and Bi. In our tests it moved some heavy elements' by next to nothing, and Bi's in Bi₂Se₃ by over half."], "caution": "Some of these results are doubtful; see the notes after them.", "structure": {"cell": {"a": 6.1, "b": 7.137, "c": 11.609, "alpha": 91.35, "beta": 89.63, "gamma": 114.28}, "sites": [["Mg", "2i", 0.0286, 0.0097, 0.2539], ["In", "2i", -0.0139, 0.4452, 0.2019], ["In", "2i", 0.3915, 0.301, 0.9353], ["In", "2i", 0.4589, 0.9922, 0.7484], ["In", "2i", 0.3327, 0.1923, 0.5254], ["Bi", "2i", 0.1318, 0.736, 0.4287], ["Bi", "2i", 0.1644, 0.8204, 0.0422], ["Bi", "2i", 0.5335, 0.5835, 0.7125]], "relaxed_in": "r²SCAN+rVV10", "starting_structure": "a calculated one from the Alexandria database"}, "values": {"sites": {"Mg": {"Vzz_1e21_V_per_m2": -0.81, "asymmetry": 0.5, "isotope": "25Mg", "quadrupole_coupling_size_MHz": 3.91, "highest_NQR_line_MHz": 1.12}, "In1": {"Vzz_1e21_V_per_m2": -4.2, "asymmetry": 0.18, "isotope": "115In", "quadrupole_coupling_size_MHz": 78.4, "highest_NQR_line_MHz": 13.0}, "In2": {"Vzz_1e21_V_per_m2": 6.54, "asymmetry": 0.85, "isotope": "115In", "quadrupole_coupling_size_MHz": 122, "highest_NQR_line_MHz": 19.1}, "In3": {"Vzz_1e21_V_per_m2": -11.5, "asymmetry": 0.38, "isotope": "115In", "quadrupole_coupling_size_MHz": 215, "highest_NQR_line_MHz": 35.5}, "In4": {"Vzz_1e21_V_per_m2": -2.51, "asymmetry": 0.84, "isotope": "115In", "quadrupole_coupling_size_MHz": 46.8, "highest_NQR_line_MHz": 7.34}, "Bi1": {"Vzz_1e21_V_per_m2": -26.9, "asymmetry": 0.68, "Vzz_axis": "at 33° to its shortest bond (to Mg)", "isotope": "209Bi", "quadrupole_coupling_size_MHz": 275, "highest_NQR_line_MHz": 44.1}, "Bi2": {"Vzz_1e21_V_per_m2": -27.0, "asymmetry": 0.73, "Vzz_axis": "towards a neighbouring Mg", "isotope": "209Bi", "quadrupole_coupling_size_MHz": 276, "highest_NQR_line_MHz": 43.9}, "Bi3": {"Vzz_1e21_V_per_m2": 26.1, "asymmetry": 0.75, "Vzz_axis": "at 81° to its shortest bond (to Mg)", "isotope": "209Bi", "quadrupole_coupling_size_MHz": 266, "highest_NQR_line_MHz": 42.3}}}, "ground_state": {"method": "r²SCAN+rVV10", "program": "dft", "energy_above_hull_meV_per_atom": 64, "magnetic_order": "none"}, "notes_on_the_results": {"notes": ["By Löwdin's projections, Bi1's p orbital along the axis of Vzz holds 1.23 electrons, and the two across it 1.06 each on average; Bi2's p orbital along the axis of Vzz holds 1.24 electrons, and the two across it 1.05 each on average; Bi3's p orbital along the axis of Vzz holds 1.01 electrons, and the two across it 1.16 each on average. These counts move charge from anions to cations, so they compare only between sites with like neighbours, and to about 0.03 electron. In our tests an imbalance of under 0.2 electron followed the gradient poorly.", "At Mg, In1, In2, In3 and In4, a coarser mesh of k-points may change the gradient by up to a quarter, or by 0.04 × 10²¹ V/m² where it is small.", "Where the asymmetry is near 1, Vzz's sign and axis say little.", "The remaining notes are on the crystal's structure and ground state.", "The crystal's relaxation moved far from the starting structure."]}, "run_times": {"this_property": ["r²SCAN+rVV10 single point with electric field gradients, 2 runs (16 atoms, 800 eV cutoff): 2.3 min (224 k-points) and 8.4 min (486 k-points) on 16 vCPUs (Intel Xeon).", "r²SCAN+rVV10 single point (16 atoms, 224 k-points): 55 s on 16 vCPUs (AMD EPYC).", "Together these used 3.1 vCPU-hours."]}}